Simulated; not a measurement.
{"formula": "KUO2(SO4)(OH)·H2O", "space_group": "P2_1/c", "property": "spin–orbit splittings at the band edges", "method": {"name": "r²SCAN with spin–orbit coupling", "program": "dft", "known_error": "In our tests on 11 semiconductors with no atom heavier than tellurium, r²SCAN's split-off energies were typically 5% under the measured ones (in Carrier and Wei, arXiv:cond-mat/0403409), while its gaps are usually too narrow, and its spin splittings have had only one test against measurement (Sakano et al., arXiv:1205.3005)."}, "notes": ["The bands, and so the gap, were made self-consistent with spin–orbit coupling, with no atom moved.", "The crystal has an inversion, which with time reversal keeps every level twofold, so no band's spins are split.", "Coordinates of k are in the reciprocal axes of the conventional cell.", "The remaining notes are on the crystal's structure and ground state.", "Where empty 5f levels set the gap, that in r²SCAN can be far narrower than a hybrid functional's, and we haven't tested it against measurement.", "With spin–orbit coupling a gap in r²SCAN is usually too narrow, so it needn't be nearer the real one than the gap without."], "caution": "The crystal's structure or ground state is in some doubt; see the notes after the results.", "values": {"r²SCAN_gap_without_the_coupling_eV": 2.65, "r²SCAN_gap_with_the_coupling_eV": 2.31, "valence_top_at": "zone-boundary point k = (0.5, 0, 0)", "conduction_bottom_at": "Γ", "valence_spin_splitting_meV": 0, "valence_spin_splitting_coefficient_α_eV_Å": 0, "conduction_spin_splitting_meV": 0, "conduction_spin_splitting_coefficient_α_eV_Å": 0}, "structure": {"cell": {"a": 8.062, "b": 7.913, "c": 11.363, "beta": 107.63}, "sites": [["K", "4e", 0.0663, 0.0407, 0.2997], ["U", "4e", 0.4219, 0.1007, 0.7048], ["H", "4e", 0.1393, 0.1934, -0.0099], ["H", "4e", 0.3285, 0.1212, 0.0192], ["H", "4e", 0.3345, 0.6672, 0.3452], ["S", "4e", 0.2033, 0.7346, 0.5364], ["O", "4e", 0.0759, 0.6673, 0.5935], ["O", "4e", 0.1497, 0.706, 0.4024], ["O", "4e", 0.2184, 0.5784, 0.0595], ["O", "4e", 0.2457, 0.1672, 0.7594], ["O", "4e", 0.2636, 0.2231, 0.0221], ["O", "4e", 0.3762, 0.6527, 0.5917], ["O", "4e", 0.4104, 0.5132, 0.8483], ["O", "4e", 0.428, 0.6481, 0.3082]], "relaxed_in": "r²SCAN", "starting_structure": "a measured one from the Crystallography Open Database"}, "ground_state": {"method": "r²SCAN", "program": "dft", "energy_above_hull_meV_per_atom": 0, "magnetic_order": "none"}, "notes_on_the_results": {"notes": ["Without the coupling, the valence edge at the zone-boundary point k = (0.5, 0, 0) has three levels within 96 meV. With it, the second pair of levels there lies 75 meV lower than the first, and the third 190 meV lower. The closest fit to one threefold level has a split-off energy of 136 meV. That doesn't count as a value, since without the coupling another level lies only 43 meV beyond them, and may be among those pairs.", "Without the coupling, the conduction edge isn't a threefold level that lies clear of the other bands, so it gets no split-off energy.", "The remaining notes are on the crystal's structure and ground state.", "The ground state's band edges weren't searched for again with spin–orbit coupling, so its gap with that may be too wide."]}, "run_times": {"this_property": ["r²SCAN+SOC single point with band energies (56 atoms, 18 k-points, with a search for the band edges over many further k-points): 56 s on 16 vCPUs (AMD EPYC)."]}}